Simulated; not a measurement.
{"material": "amorphous C₆₄Si₃₆ at 2.861 g/cm³", "nominal_atomic_percent": {"C": 64.0, "Si": 36.0}, "how_its_cells_were_made": "Learned potentials (NEPs) cooled 6 melts of about 100 atoms (starting temperature 3700 to 4300 K) at 8.7 to 38 K/ps, at the stated density. Of several coolings of each, the amorphous one of lowest energy was annealed by the learned potential PET-MAD. The amorphous ones were 3 from NEP89 and 2 from the NEP fitted to PBEsol. VASP, in r²SCAN+rVV10 without spin, then relaxed each glass's atoms at 0 K. Springs hindered gas molecules from forming while it was hot. The density is an input. So fast a quench leaves far more dangling bonds than a real film has, and the composition may really crystallise or unmix.", "remarks": ["Some of these results are doubtful; see the notes after them."], "cell": "Number 2 of 5. One cell's values scatter about the glass's.", "atoms_in_the_cell": {"C": 64, "Si": 36}, "structure": {"method": "A learned potential's quench, last relaxed in r²SCAN+rVV10 by our DFT code.", "cubic_cell_side_angstrom": 10.109, "positions_angstrom": {"C": [[3.65, 2.25, 3.24], [8.0, 9.36, 6.82], [1.14, 7.04, 6.01], [9.08, 9.8, 9.2], [9.16, 9.69, 0.53], [2.4, 1.76, 6.07], [6.86, 4.89, 4.18], [9.45, 4.79, 8.41], [9.02, 7.21, 7.75], [0.37, 9.68, 8.55], [4.25, 5.63, 2.36], [4.59, 7.56, 8.43], [8.77, 5.83, 7.62], [5.43, 9.85, 2.91], [0.23, 4.61, 5.08], [1.97, 6.31, 8.16], [3.94, 4.61, 5.17], [8.99, 7.1, 3.83], [4.31, 1.09, 7.9], [3.09, 6.54, 2.06], [3.61, 1.06, 6.58], [9.34, 9.12, 6.17], [6.77, 0.45, 8.59], [7.16, 6.07, 1.48], [1.68, 4.12, 2.61], [1.52, 8.36, 6.64], [4.92, 6.42, 7.47], [2.8, 3.66, 0.45], [1.08, 4.57, 6.41], [7.45, 2.83, 7.1], [6.35, 2.29, 4.46], [5.68, 10.11, 6.4], [9.96, 7.4, 8.72], [0.26, 6.58, 1.14], [3.49, 8.47, 8.05], [9.28, 2.89, 1.12], [7.94, 9.9, 8.26], [6.04, 7.34, 4.5], [9.07, 2.89, 2.62], [4.98, 9.12, 0.2], [6.13, 3.61, 7.19], [9.33, 1.84, 5.29], [1.67, 3.48, 1.32], [1.41, 5.96, 6.83], [8.15, 9.16, 1.59], [8.48, 7.95, 6.61], [0.5, 3.0, 0.6], [1.08, 2.58, 9.34], [5.62, 0.41, 7.7], [7.98, 5.43, 6.54], [8.2, 9.7, 3.13], [0.45, 9.81, 1.06], [8.04, 2.91, 0.22], [5.31, 7.84, 9.6], [2.04, 7.87, 8.04], [0.08, 3.88, 7.38], [4.46, 0.34, 5.65], [0.94, 8.35, 8.97], [6.98, 9.89, 5.82], [0.47, 9.54, 6.94], [0.22, 2.51, 8.07], [2.41, 3.29, 9.27], [2.89, 7.87, 1.75], [3.31, 3.69, 8.18]], "Si": [[0.46, 3.38, 3.76], [6.37, 9.92, 1.26], [1.49, 0.67, 9.81], [3.47, 4.15, 3.37], [5.72, 3.9, 5.3], [8.6, 3.08, 8.57], [0.57, 1.32, 6.6], [3.35, 8.71, 6.16], [1.26, 8.16, 0.78], [1.41, 5.91, 2.41], [8.85, 3.82, 6.01], [7.69, 6.63, 5.16], [4.97, 1.18, 3.96], [2.75, 3.68, 6.38], [4.52, 6.66, 5.62], [2.1, 1.79, 4.2], [8.67, 7.09, 1.93], [6.64, 9.09, 4.1], [7.27, 3.39, 3.2], [6.45, 5.4, 7.79], [3.65, 9.95, 9.17], [6.69, 6.65, 9.84], [0.94, 0.04, 2.92], [6.01, 6.08, 3.05], [4.95, 2.78, 8.38], [0.42, 5.87, 9.48], [6.74, 4.19, 1.08], [2.86, 1.25, 1.82], [6.58, 1.68, 10.04], [3.65, 5.57, 8.6], [4.38, 4.77, 0.63], [4.02, 9.28, 1.84], [9.16, 1.21, 3.49], [7.53, 1.6, 5.74], [9.51, 8.85, 4.23], [0.43, 6.32, 4.44]]}}, "density": {"method": "It's an input.", "g_per_cm3": 2.86}, "pressure": {"method": "The static pressure at that density, in r²SCAN+rVV10 by our DFT code.", "known_error": "It was within 1.5 GPa of VASP's in 19 films. It depends on the quench, and isn't a prediction of a deposited film's stress.", "gpa": 0.1}, "thermal_conductivity": {"method": "Calculated by the harmonic theory of Allen and Feldman, in r²SCAN+rVV10 without spin, by our plane-wave PAW DFT code. That relaxed the cell's atoms again at its volume, to 0.003 eV/Å, and found its force constants by perturbation theory, at 500 eV and the k-point (¼, ¼, ¼). They were interpolated to 4×4×4 wavevectors. The long-ranged forces of the Born charges are left out in this cell, where the filled and empty levels at that k-point, which may be a defect's, lie within 0.5 eV, and the levels there are smeared by 0.05 eV. A mode's diffusivity sums its couplings to the others by the heat flux, and we gave that sum's delta function a Gaussian's standard deviation of 2 meV, which is four spacings of the lower half of the modes. The modes have Bose–Einstein statistics, and the structure is frozen at every temperature. Anharmonicity, the long free paths of sound waves, any electrons' heat and a film's interfaces are left out.", "known_error": "It failed its check, and can read far too low. For 17 films of silicon nitride, silicon and carbon at room temperature, it gave a median 0.7 of the measured value, and 0.4 to 1.0 for eight in ten. It told them apart no better than one constant does. Hydrogenated silicon came out at a third of the measured value, and a bulk diamond-like carbon at under a tenth. Three carbon films read 0.8 to 1.5 at room temperature, and 0.4 to 0.9 at 100 K.", "cautions": ["Some of these results are doubtful; see the notes after them."], "at_300_k_w_per_m_k": 1.2, "along_x_y_and_z_at_300_k_w_per_m_k": [1.24, 1.07, 1.28], "by_temperature_w_per_m_k": {"100 K": 0.469, "150 K": 0.75, "200 K": 0.954, "250 K": 1.1, "300 K": 1.2, "400 K": 1.32, "500 K": 1.39, "600 K": 1.43}, "notes_on_the_results": {"cautions": ["In this cell, halving or doubling the Gaussian changes the value at 300 K by 10%.", "In this cell, halving or doubling the Gaussian changes the value at 100 K by 24%."]}}, "notes_on_the_results": {"remarks": ["1 of the 6 melts ended with crystallites or stacked layers, and is left out."]}, "run_times": ["r²SCAN+rVV10 relaxation, perturbation theory and Allen–Feldman sums in our DFT code (100 atoms): 414 s on 16 vCPUs (AMD EPYC)."]}